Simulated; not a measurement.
{"formula": "Ni3Ge4", "space_group": "C2/m", "property": "surface energy and work function", "of": {"face": "(0 0 1)", "termination": "NiGe, with Ge at 0.69 Å beneath it as cut"}, "method": {"name": "r²SCAN on a slab", "program": "dft", "known_error": "In our r²SCAN tests, work functions were 0.2 eV too low on average and up to 0.7 (37 faces of 16 crystals), and five elements' mean surface energies within 21% of measurement; compounds' are untested."}, "notes": ["The slab has no spin, so any moment that Ni would take up at the face is left out.", "The surface stress is rough: in our test on one face of a metal, it went from 0.8 to 1.9 N/m with the mesh and the thickness.", "The cut breaks 19.1 Ni–Ge (2.46 to 2.68 Å), 9.6 Ni–Ni (2.49 Å) and 4.8 Ge–Ge (2.52 Å) bonds per nm², for the two new faces together.", "The slab is bare and stoichiometric. A learned potential (PET-OMat) chose its cut and starting positions, from which r²SCAN relaxed it. A reconstruction may have been missed, and no other thickness was tried."], "values": {"surface_energy_J_per_m2": 1.27, "work_function_eV": 4.53, "tensile_surface_stress_averaged_over_directions_N_per_m": 0.5, "outer_atoms_move_out_from_slab_middle_A": {"Ge": -0.12, "Ni": -0.16}}, "structure": {"cell": {"a": 11.206, "b": 3.734, "c": 4.819, "beta": 102.93}, "sites": [["Ni", "2a", 0, 0, 0], ["Ni", "4i", 0.2106, 0, 0.3332], ["Ge", "4i", 0.1776, 0, 0.8207], ["Ge", "4i", 0.4341, 0, 0.6801]], "relaxed_in": "r²SCAN", "starting_structure": "a calculated one from the Alexandria database", "slab": {"atoms": 21, "thickness_A": 14.1, "surface_cell": {"a": 3.73, "b": 5.91, "gamma": 71.6}}}, "ground_state": {"method": "r²SCAN", "program": "dft", "energy_above_hull_meV_per_atom": 37, "magnetic_order": "none"}, "run_times": {"this_property": ["The learned potential PET-OMat, first guess at the structure, which DFT may not use (7 atoms): 10 s on 4 vCPUs (Intel Xeon).", "The learned potential PET-OMat, screening and relaxations of candidate slabs, 4 runs (at most 112 atoms): from 31 s (1 face) to 4.2 min (15 faces) on 16 vCPUs, summing to 6.2 min.", "r²SCAN relaxation in a fixed cell, 2 runs (cell with vacuum): 23 s (21 atoms, 100 k-points, 4 steps) and 66 s (42 atoms, 32 k-points, 6 steps) on 16 vCPUs (AMD EPYC).", "r²SCAN relaxation in a fixed cell (21 atoms, 80 k-points, cell with vacuum, 5 steps): 2.4 min on 4 vCPUs (Intel Xeon Platinum 8488C).", "r²SCAN single point, 3 runs: from 29 s (21 atoms, 225 k-points, cell with vacuum) to 57 s (42 atoms, 60 k-points, cell with vacuum) on 16 vCPUs (AMD EPYC), summing to 2.1 min.", "r²SCAN single point, 3 runs: from 97 s (7 atoms, 3,150 k-points) to 3.1 min (7 atoms, 2,160 k-points) on 4 vCPUs (Intel Xeon), summing to 7.5 min.", "Together these used 3.3 vCPU-hours.", "These runs were for 3 cuts of its faces together."]}}